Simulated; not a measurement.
{"reaction": "NbF4(OiPr) → NbF4 + OiPr", "what": "Loss of OiPr from tetrafluoro(isopropoxo)niobium as a radical, in the gas", "ligands": {"OiPr": "isopropoxo"}, "about": "Each species is calculated as one uncharged molecule in vacuum, in its lowest form found, whatever its form in a real solid, liquid or vapour. Molecules are chosen to fill series, and some have never been made.", "series": ["Loss of X from NbF4X as a radical, in the gas", "Loss of OiPr from Nb(OiPr)Z4 as a radical, in the gas"], "method": {"program": "The DFT code, in Gaussian basis sets, with all electrons and scalar relativity (X2C).", "structures": "Shapes, conformers and spins were searched with the learned potential OrbMol-v2. The lowest few of each spin were then relaxed in PBE0-D3(BJ), which also gave the harmonic vibrations. That used x2c-TZVPPall on C and H, and the energies' basis on other atoms.", "energies": "Single points on those structures, each with a search for lower electronic states, in x2c-TZVPPall (quadruple zeta from K on) with added diffuse functions, and with no counterpoise correction. Open shells are unrestricted, and so is a singlet where that lowers it. Each species has the spin that is lowest in ωB97M-V, which is the main method. ωB97M(2) is a double hybrid. Its second-order term can fail badly for a partly filled d shell, above all in the first row.", "CCSD(T)": "On restricted Hartree–Fock orbitals, in x2c-TZVPPall, plus MP2's change on going to x2c-QZVPPall with added diffuse functions. Hf to Hg instead have cc-pwCVTZ-PP and cc-pwCVQZ-PP, with core potentials. The valence is correlated, with any shells just under it, and the rest is frozen. It isn't extrapolated to a complete basis.", "thermal_terms": "An ideal gas at 1 bar, of rigid rotors with PBE0-D3(BJ)'s unscaled harmonic vibrations. The entropy of modes under about 100 cm⁻¹ is damped by Grimme's formula. Only one conformer counts, so entropies and free energies of floppy molecules are rough. All the methods share these terms, and the spin–orbit shift.", "charges_and_bond_orders": "Intrinsic charges and spin populations come from the DFT code's own form of intrinsic atomic orbitals, and bond orders are Wiberg–Mayer indices in similar orbitals.", "spin_orbit_coupling": "Its shift is that of self-consistent two-component PBE0, in a triple-zeta basis with spin–orbit core potentials on heavy atoms. A light degenerate radical has its first-order lowering instead, and a free F, Cl or Br atom has its hydride's shift plus that lowering (an atom's from the DFT code's built-in PBE atom)."}, "check_against_measurements": "This reaction counts as unchecked, as the check had too few cases like it. On 30 measured transition metals' bond enthalpies (nearly all to F, Cl or methyl, and none of them to Zr or Hf), ωB97M-V is off by a mean of 18 kJ/mol (4.8%), and passes the marks that were set beforehand.", "check_of_the_search": "Of 139 random reactions that were searched again, with 2.5 times the effort and other random starts, 0 of 263 species and 2 of 32 saddles came out over 4 kJ/mol lower. The largest fall in a barrier was 41 kJ/mol (13%). The reaction enthalpies moved by a mean of 0.1 kJ/mol (0.04%). That leaves out 1 whose repeat hadn't ended.", "products_less_reactants": {"enthalpy_at_298_K_kJ_per_mol": {"ωB97M-V": 383.3, "PBE0-D3(BJ)": 378.0, "r²SCAN-D4": 392.1, "ωB97M(2)": 399.8, "CCSD(T)": 402.6}, "agreement": "The 5 values agree on its sign. They span 25 kJ/mol, or 6% of ωB97M-V's.", "its_parts_kJ_per_mol": {"ωB97M-V electronic energy": 395.1, "spin–orbit shift": -0.2, "PBE0-D3(BJ) zero-point energy": -12.0, "heating to 298 K": 0.4}, "PBE0-D3(BJ)_entropy_at_298_K_J_per_mol_K": 170, "ωB97M-V_Gibbs_energy_at_1_bar_kJ_per_mol": {"298 K": 333, "500 K": 295, "700 K": 257}, "D3(BJ)_dispersion's_part_of_PBE0's_value_kJ_per_mol": 11.1}, "the_broken_bond_in_PBE0-D3(BJ)": {"ligand": "OiPr", "distances_Å": {"Nb–O": 1.802}, "bond_order": 1.19, "relaxed_force_constant_N_per_m": 509, "ligand's_intrinsic_charge_e": -0.17, "ligand's_Bader_charge_e": -0.43, "electronic_energy_to_part_the_unrelaxed_fragments_kJ_per_mol": 493, "their_relaxation_afterwards_kJ_per_mol": {"the rest": -94, "the ligand": -8}}, "ceilings_on_the_rate": {"method": "A rough ceiling, as no path was searched: the equilibrium constant, times the rate at which the two products would rejoin if every collision of hard spheres 5 Å across did so, and at most kT/h. A barrier to rejoining, a change of spin or the need to line up makes the real rate lower, perhaps by powers of ten. It's the forward rate alone, in the high-pressure limit, so a small molecule at a reactor's pressure can be far slower, and a surface far faster. The rates aren't checked against measurements, and an error of 10 kJ/mol changes one 8-fold at 300 °C. The methods share their entropies, whose error can be tenfold too, and isn't in the spread.", "200 °C": {"log10_of_the_rate_per_s": {"ωB97M-V": -23.4, "PBE0-D3(BJ)": -22.8, "r²SCAN-D4": -24.3, "ωB97M(2)": -25.2, "CCSD(T)": -25.5}, "spread_across_methods_in_powers_of_ten": 2.7, "in_ωB97M-V": {"set_by": "the products' parting", "ΔH_kJ_per_mol": 382, "log10_of_the_prefactor_of_exp(−ΔH/RT)_per_s": 18.8}}, "300 °C": {"log10_of_the_rate_per_s": {"ωB97M-V": -15.9, "PBE0-D3(BJ)": -15.4, "r²SCAN-D4": -16.7, "ωB97M(2)": -17.4, "CCSD(T)": -17.7}, "spread_across_methods_in_powers_of_ten": 2.2, "in_ωB97M-V": {"set_by": "the products' parting", "ΔH_kJ_per_mol": 381, "log10_of_the_prefactor_of_exp(−ΔH/RT)_per_s": 18.8}}, "400 °C": {"log10_of_the_rate_per_s": {"ωB97M-V": -10.7, "PBE0-D3(BJ)": -10.3, "r²SCAN-D4": -11.4, "ωB97M(2)": -12.0, "CCSD(T)": -12.2}, "spread_across_methods_in_powers_of_ten": 1.9, "in_ωB97M-V": {"set_by": "the products' parting", "ΔH_kJ_per_mol": 379, "log10_of_the_prefactor_of_exp(−ΔH/RT)_per_s": 18.8}}}, "species": [{"species": "NbF4(OiPr)", "name": "tetrafluoro(isopropoxo)niobium", "formula": "C3H7F4NbO", "spin": "singlet", "starts_relaxed": {"by the learned potential": 32, "by DFT, until clearly higher": 3}, "in_PBE0-D3(BJ)": {"bonds_to_the_centre": [{"ligand": "F", "count": 4, "distances_Å": {"Nb–F": 1.867}, "bond_order": 0.79, "relaxed_force_constant_N_per_m": 294, "ligand's_intrinsic_charge_e": -0.48}, {"ligand": "OiPr", "count": 1, "distances_Å": {"Nb–O": 1.802}, "bond_order": 1.19, "relaxed_force_constant_N_per_m": 509, "ligand's_intrinsic_charge_e": -0.17}], "angles_degrees": {"F–Nb–F": [85, 86, 147, 150], "F–Nb–O": [105, 107]}, "centre's_charge_e": {"intrinsic": 2.09, "Bader": 3.06}, "dipole_moment_D": 5.21, "highest_filled_level_eV": -9.83, "orbital_gap_eV": 7.51, "zero_point_energy_kJ_per_mol": 281.5, "entropy_at_298_K_J_per_mol_K": 467, "strongest_harmonic_infrared_bands_[cm⁻¹,km/mol]": [[689, 580], [702, 158], [1065, 197], [1154, 439], [3146, 47]], "atoms_Å": "Nb 0.000 0.000 0.000; F 0.210 -1.171 -1.439; F -1.750 -0.643 0.098; F -0.158 0.277 1.842; F 1.803 -0.329 0.358; C 1.051 3.697 -0.287; C -0.146 3.057 -0.950; C -1.471 3.574 -0.443; O -0.091 1.645 -0.730; H 1.980 3.264 -0.657; H 1.006 3.560 0.795; H 1.059 4.767 -0.499; H -0.084 3.178 -2.036; H -1.547 3.434 0.637; H -1.556 4.640 -0.660; H -2.301 3.057 -0.924"}}, {"species": "NbF4", "name": "niobium tetrafluoride", "formula": "F4Nb", "spin": "doublet", "⟨S²⟩_in_ωB97M-V": 0.751, "starts_relaxed": {"by the learned potential": 16, "by DFT, until clearly higher": 6}, "in_PBE0-D3(BJ)": {"bonds_to_the_centre": [{"ligand": "F", "count": 4, "distances_Å": {"Nb–F": 1.856}, "bond_order": 0.85, "relaxed_force_constant_N_per_m": 442, "ligand's_intrinsic_charge_e": -0.47}], "angles_degrees": {"F–Nb–F": [100, 130]}, "centre's_charge_e": {"intrinsic": 1.89, "Bader": 2.62}, "centre's_intrinsic_spin_population": 0.93, "dipole_moment_D": 0.0, "highest_filled_level_eV": -6.53, "orbital_gap_eV": 3.97, "zero_point_energy_kJ_per_mol": 21.6, "entropy_at_298_K_J_per_mol_K": 336, "strongest_harmonic_infrared_bands_[cm⁻¹,km/mol]": [[164, 59], [657, 118], [711, 485]], "atoms_Å": "Nb 0.000 0.000 0.000; F 0.040 1.350 -1.274; F -0.853 -0.076 1.647; F 1.773 0.017 0.551; F -0.960 -1.292 -0.924"}}, {"species": "OiPr", "name": "isopropoxyl radical", "formula": "C3H7O", "smiles": "CC(C)[O]", "spin": "doublet", "⟨S²⟩_in_ωB97M-V": 0.754}], "run_times": ["search over shapes, conformers and spins, with the learned potential OrbMol-v2, 3 runs (5 to 16 atoms): 14 to 120 s each on 4 vCPUs (AMD EPYC).", "PBE0-D3(BJ) relaxations and vibrations, in the DFT code (16 atoms): 413 s on 8 vCPUs (AMD EPYC).", "single points in four functionals, with PBE0's charges and bond orders, in the DFT code (16 atoms): 146 s on 8 vCPUs (AMD EPYC).", "PBE0-D3(BJ) relaxations and vibrations, in the DFT code, 2 runs (5 to 11 atoms): 35 to 573 s each on 4 vCPUs (AMD EPYC).", "single points in four functionals, with PBE0's charges and bond orders, in the DFT code, 2 runs (5 to 11 atoms): 49 s each on 4 vCPUs (AMD EPYC).", "PBE0 single points without and with spin–orbit coupling, in the DFT code (16 atoms): 20 s on 8 vCPUs (AMD EPYC).", "CCSD(T) in a triple-zeta basis, and MP2 in a quadruple-zeta one, in the DFT code (16 atoms): 834 s on 16 vCPUs (Intel Xeon).", "PBE0 single points without and with spin–orbit coupling, in the DFT code, 2 runs (5 to 11 atoms): 21 to 33 s each on 4 vCPUs (AMD EPYC).", "CCSD(T) in a triple-zeta basis, and MP2 in a quadruple-zeta one, in the DFT code, 2 runs (5 to 11 atoms): 95 to 115 s each on 8 vCPUs (AMD EPYC).", "PBE0-D3(BJ) single points of the two unrelaxed fragments, in the DFT code (11 atoms): 25 s on 4 vCPUs (AMD EPYC)."]}